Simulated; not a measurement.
{"formula": "LaGdO2Br2", "space_group": "P4mm", "property": "Mössbauer parameters", "of": {"nucleus": "155Gd"}, "method": {"name": "r²SCAN+rVV10", "program": "dft", "known_error": "In our tests its isomer shifts missed 17 measured ones by 0.02 mm/s on average, of a range of 0.7."}, "notes": ["The parameters are for atoms at rest. Velocities are for the γ ray of 86.5 keV. The coupling is eQVzz, for the ground level's tabulated quadrupole moment Q of +1270 mb (Stone, IAEA, INDC(NDS)-0833, 2021).", "The isomer shift is against a source in SmPd₃, from the density at the nucleus by a straight line that is fitted to the measured shifts of 17 sites. Thirteen of those sites are in closely related silicides, and none is in an oxide. In our tests on three metals, Vzz was 0.4 to 1.6 times the measured one.", "Spin–orbit coupling is left out, which can move the gradients at and beside Gd. In our tests it moved some heavy elements' by next to nothing, and Bi's in Bi₂Se₃ by over half.", "The gradients are those of the magnetic state, whose order, uneven filling of the orbitals or slight distortion can give a site a gradient or an asymmetry that the structure's symmetry forbids.", "The remaining notes are on the crystal's structure and ground state.", "The gap in r²SCAN+rVV10 is typically 20 to 30% too narrow, by our tests.", "r²SCAN+rVV10 can choose the wrong magnetic order, or give one to a crystal that really has none."], "caution": "The crystal's structure or ground state is in some doubt; see the notes after the results.", "structure": {"cell": {"a": 4.017, "c": 7.664}, "sites": [["La", "1a", 0, 0, 0], ["Gd", "1b", 0.5, 0.5, 0.3076], ["O", "2c", 0.5, 0, 0.1641], ["Br", "1a", 0, 0, 0.5103], ["Br", "1b", 0.5, 0.5, 0.8005]], "relaxed_in": "r²SCAN+rVV10", "starting_structure": "a calculated one from the Materials Project"}, "values": {"sites": {"Gd": {"isomer_shift_mm_per_s": 0.56, "quadrupole_coupling_mm_per_s": 8.27, "Vzz_1e21_V_per_m2": 18.8, "asymmetry": 0, "Vzz_axis": "along c"}}}, "ground_state": {"method": "r²SCAN+rVV10", "program": "dft", "energy_above_hull_meV_per_atom": 18, "magnetic_order": "antiferromagnetic"}, "notes_on_the_results": {"notes": ["No hyperfine field is given, since in our tests at Eu and Gd its contact part was 3 to 8 times the whole measured field.", "The remaining notes are on the crystal's structure and ground state.", "The crystal's strongest bonds, judged by their lengths, formed layers before its relaxation, and now form a three-dimensional network."]}, "run_times": {"this_property": ["r²SCAN+rVV10 single point with electric field gradients (12 atoms, 150 k-points, spin-polarised): 89 s on 4 vCPUs (Intel Xeon)."]}}